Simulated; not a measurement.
{"formula": "CsSnSbI6", "space_group": "P312", "property": "Mössbauer parameters", "of": {"nucleus": "121Sb"}, "method": {"name": "r²SCAN+rVV10", "program": "dft", "known_error": "In our tests its isomer shifts missed 16 measured ones by 0.5 mm/s on average, and its quadrupole couplings missed 83 measured ones of various elements, three of them Sb's, by 10% in the median."}, "notes": ["The parameters are for atoms at rest. Velocities are for the γ ray of 37.13 keV. The coupling is eQVzz, for the ground level's tabulated quadrupole moment Q of −543 mb (Stone, IAEA, INDC(NDS)-0833, 2021).", "The isomer shift is against InSb, from the density at the nucleus by a straight line that is fitted to the measured shifts of 16 sites. In our tests that line put InSb itself at +0.47 mm/s, and not at zero. How well it ranks similar crystals hasn't been tested.", "Spin–orbit coupling is left out, which can move the gradients at and beside Sn, Sb and I. In our tests it moved some heavy elements' by next to nothing, and Bi's in Bi₂Se₃ by over half.", "The remaining notes are on the crystal's structure and ground state.", "The gap of a halide in r²SCAN+rVV10 is typically 25 to 35% too narrow, by our tests.", "With spin–orbit coupling a gap in r²SCAN+rVV10 is usually too narrow, so it needn't be nearer the real one than the gap without."], "values": {"sites": {"Sb": {"isomer_shift_mm_per_s": -8.58, "quadrupole_coupling_mm_per_s": 0.16, "Vzz_1e21_V_per_m2": -0.38, "asymmetry": 0, "Vzz_axis": "along c"}}}, "structure": {"cell": {"a": 8.015, "c": 7.981}, "sites": [["Cs", "1a", 0, 0, 0], ["Sn", "1d", "1/3", "2/3", 0.5], ["Sb", "1f", "2/3", "1/3", 0.5], ["I", "6l", 0.3876, 0.0128, 0.7299]], "relaxed_in": "r²SCAN+rVV10", "starting_structure": "a calculated one from the Alexandria database"}, "ground_state": {"method": "r²SCAN+rVV10", "program": "dft", "energy_above_hull_meV_per_atom": 70, "magnetic_order": "none"}, "notes_on_the_results": {"notes": ["By Löwdin's projections, Sb's valence shell holds 1.98 s and 2.38 p electrons, of which the p orbital along the axis of Vzz holds 0.79 electrons, and the two across it 0.79 each on average. These counts move charge from anions to cations, so they compare only between sites with like neighbours, and to about 0.03 electron. In our tests an imbalance of under 0.2 electron followed the gradient poorly. In a few test crystals an s electron was worth about −19 mm/s of shift, and a p electron +1."]}, "run_times": {"this_property": ["r²SCAN+rVV10 single point with electric field gradients (9 atoms, 5×5×5 k-mesh): 49 s on 4 vCPUs (Intel Xeon).", "r²SCAN+rVV10 single point (9 atoms, 5×5×5 k-mesh): 70 s on 4 vCPUs (Intel Xeon).", "Together these used 7.9 vCPU-minutes."]}}